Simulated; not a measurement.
{"formula": "GaAlSb2", "space_group": "P-4m2", "property": "piezoelectric response", "method": {"name": "r²SCAN+rVV10, from the Berry phases and stresses of strained cells, the Born charges and the vibrations at Γ, at 0 K, with the response to a field in r²SCAN", "program": "dft", "known_error": "In our tests of r²SCAN on three crystals like wurtzite, d₃₃ was 2 to 20% from the measured one, and a soft crystal's coefficients, or those whose electrons' and atoms' parts largely cancel, can be much further off."}, "notes": ["The coefficients are the independent ones of one domain, in Voigt's notation, with x along a and y in the plane of a and b. e is for a held strain, and d for a free crystal.", "The values leave out spin–orbit coupling.", "The remaining notes are on the crystal's structure and ground state.", "Without spin–orbit coupling, a narrow gap in r²SCAN+rVV10 of a compound of Sb, Te, Hg or Tl can be too wide as well as too narrow.", "With spin–orbit coupling a gap in r²SCAN+rVV10 is usually too narrow, so it needn't be nearer the real one than the gap without."], "caution": "Some of these results are doubtful; see the notes after them.", "structure": {"cell": {"a": 4.338, "c": 6.129}, "sites": [["Ga", "1a", 0, 0, 0], ["Al", "1c", 0.5, 0.5, 0.5], ["Sb", "2g", 0, 0.5, 0.2487]], "relaxed_in": "r²SCAN+rVV10", "starting_structure": "an ordered model of a disordered alloy, made by putting other elements into a structure from the Materials Project or the Crystallography Open Database and relaxing it with the learned potential PET-OMat"}, "values": {"largest_longitudinal_e_C_per_m2": 0.17, "largest_longitudinal_d_pC_per_N": 2.0, "largest_shear_d_pC_per_N": 3.6, "size_of_hydrostatic_d_pC_per_N": 0.0, "largest_longitudinal_g_mV_m_per_N": 16.8, "largest_thickness_coupling_k2_percent": 0.2, "largest_shear_thickness_coupling_k2_percent": 0.5, "largest_clamped_film_e31f_C_per_m2": 0.15, "largest_harvesting_figure_GPa": 0.2, "e_C_per_m2": {"e15": 0.15, "e31": 0.14}, "d_pC_per_N": {"d15": 3.6, "d31": 1.7}, "elastic_constants_GPa": {"C11": 107, "C12": 22.0, "C13": 41.2, "C33": 87.8, "C44": 42.3, "C66": 23.4}}, "ground_state": {"method": "r²SCAN+rVV10", "program": "dft", "energy_above_hull_meV_per_atom": 4, "magnetic_order": "none"}, "notes_on_the_results": {"notes": ["The longitudinal e is largest in size along (x, y, z) = (0.82, 0.00, 0.58), at +0.17 C/m². Of that, +0.69 comes from the electrons with the atoms held, and −0.52 from the atoms' shifts.", "A plate's most nearly longitudinal thickness vibration has a coupling k² of up to 0.2%, with the plate's normal along (x, y, z) = (0.82, 0.00, 0.58). Along it, the static permittivity with the cell held is 13.6, and the stiffness against stretching is 113 GPa. A shear thickness vibration's k² is up to 0.5%, with the normal along a. Its motion is along (x, y, z) = (0.00, 0.00, 1.00), with an e of 0.15 C/m² in size and a stiffness at zero field of 42.3 GPa. The static permittivity along that normal is 13.6.", "In a film that its substrate holds in the plane, the transverse coefficient e₃₁,f, which is the charge on its faces for a stretch in the plane, is up to 0.15 C/m² in size, with the film's normal along the lattice's [110]. With that normal, e₃₁,f is −0.15 C/m² for a stretch along (x, y, z) = (−0.50, 0.50, 0.71), against +0.15 for one across that. Of the −0.15, −0.60 comes from the electrons with the atoms held, and +0.45 from the atoms' shifts, to which the vibration at 314 cm⁻¹ (81% Al and 18% Sb, by kinetic energy) gives +0.26. The harvesting figure e₃₁,f²/ε is up to 0.2 GPa, with the normal along the lattice's [110], where the film's relative permittivity is 13.6.", "In size, the largest longitudinal d is 2.0 pC/N, along (x, y, z) = (0.82, 0.00, 0.58). The largest voltage coefficient g of a plate with electrodes on its faces, which is d over the free crystal's permittivity, both along its normal, is 16.8 mV m/N, along (x, y, z) = (0.82, 0.00, 0.58). The largest shear coefficient of any cut is 3.6 pC/N in size, with the field along a, and the shear in a plane that contains the field. The crystal isn't polar, so an equal pressure on all sides gives no polarisation.", "The electrons' and the atoms' parts largely cancel, so e and the figures that follow from it are rough."]}, "run_times": {"this_property": ["r²SCAN+rVV10 finite-difference Γ-point phonons with their ground state (4 atoms, 245 k-points): 20 s on 16 vCPUs (AMD EPYC).", "r²SCAN DFPT permittivity and Born charges with their ground state (4 atoms, 245 k-points, 1,568-point k-mesh for the density and further k-points of its own for the field's response): 80 s on 4 vCPUs (AMD EPYC).", "r²SCAN+rVV10 single point with Berry-phase polarisation, 3 runs (4 atoms, 968 k-points): 24 to 66 s each on 4 vCPUs, summing to 2.1 min.", "r²SCAN+rVV10 single point with Berry-phase polarisation, 2 runs (4 atoms, 968 k-points): 26 to 50 s each on 16 vCPUs.", "Together these used 39 vCPU-minutes."]}}